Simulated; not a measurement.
{"formula": "SrAl4O7", "space_group": "C2/c", "property": "shifts of the vibrations at Γ with pressure", "method": {"name": "harmonic modes at Γ, from force constants by perturbation theory in r²SCAN, in cells with 2% less and more volume, with the shape and atoms relaxed", "program": "The DFT code, with our own scripts for the modes and their slopes", "known_error": "In our tests on 14 insulators without moments, half of 62 measured slopes, all under 10 cm⁻¹ per GPa, were met within 0.4, and nine in ten within 1.1."}, "notes": ["A Grüneisen parameter is −d ln ν/d ln V, and a slope is that times the frequency over the bulk modulus, both at zero pressure and 0 K.", "In our tests, two codes' Grüneisen parameters differed by up to 0.15 for lines above 170 cm⁻¹, and mostly by up to 0.4 for those from 90 to 150, and none under 90 was compared. For a line near 90 cm⁻¹ that pressure softens fast, they were −5.9 and −4.4.", "Polar modes are taken at their transverse frequencies.", "The cell's angles change too, so the axes' changes needn't add up to the volume's.", "The remaining notes are on the crystal's structure and ground state.", "The gap in r²SCAN is typically 20 to 30% too narrow, by our tests."], "structure": {"cell": {"a": 13.059, "b": 9.03, "c": 5.549, "beta": 106.18}, "sites": [["Sr", "4e", 0, 0.1894, 0.25], ["Al", "8f", 0.1215, 0.4402, 0.7654], ["Al", "8f", 0.1685, 0.0867, 0.7942], ["O", "4e", 0, 0.475, 0.25], ["O", "8f", 0.119, 0.0377, 0.045], ["O", "8f", 0.1249, 0.259, 0.6704], ["O", "8f", 0.1903, 0.445, 0.0971]], "relaxed_in": "r²SCAN", "starting_structure": "a measured one from the Crystallography Open Database"}, "values": {"highest_mode_slope_cm-1_per_GPa": 6.2, "highest_mode_gruneisen_parameter": 0.73, "least_gruneisen_parameter_of_modes_from_50_cm-1": -1.4, "modes": [{"frequency_cm-1": 100, "symmetry": "Bg", "allowed_in": "Raman", "gruneisen_parameter": -1.3, "slope_cm-1_per_GPa": -1.1, "kinetic_energy_and_motion": "Sr 47%, O 39%"}, {"frequency_cm-1": 108, "symmetry": "Bg", "allowed_in": "Raman", "gruneisen_parameter": 1.6, "slope_cm-1_per_GPa": 1.5, "kinetic_energy_and_motion": "Sr 87%"}, {"frequency_cm-1": 118, "symmetry": "Ag", "allowed_in": "Raman", "gruneisen_parameter": 0.8, "slope_cm-1_per_GPa": 0.9, "kinetic_energy_and_motion": "Sr 75%, O 15%"}, {"frequency_cm-1": 120, "symmetry": "Bu", "allowed_in": "infrared", "gruneisen_parameter": 0.4, "slope_cm-1_per_GPa": 0.4, "kinetic_energy_and_motion": "Sr 58%, O 28%"}, {"frequency_cm-1": 129, "symmetry": "Ag", "allowed_in": "Raman", "gruneisen_parameter": 0.6, "slope_cm-1_per_GPa": 0.7, "kinetic_energy_and_motion": "Al 48%, O 45%"}, {"frequency_cm-1": 153, "symmetry": "Bu", "allowed_in": "infrared", "gruneisen_parameter": -1.4, "slope_cm-1_per_GPa": -1.9, "kinetic_energy_and_motion": "O 78%"}, {"frequency_cm-1": 157, "symmetry": "Au", "allowed_in": "infrared", "gruneisen_parameter": 2.6, "slope_cm-1_per_GPa": 3.6, "kinetic_energy_and_motion": "Sr 69%, O 19%"}, {"frequency_cm-1": 160, "symmetry": "Bg", "allowed_in": "Raman", "gruneisen_parameter": 1.4, "slope_cm-1_per_GPa": 1.9, "kinetic_energy_and_motion": "Sr 53%, O 34%"}, {"frequency_cm-1": 168, "symmetry": "Bu", "allowed_in": "infrared", "gruneisen_parameter": -1.1, "slope_cm-1_per_GPa": -1.6, "kinetic_energy_and_motion": "O 80%, Sr 18%"}, {"frequency_cm-1": 171, "symmetry": "Ag", "allowed_in": "Raman", "gruneisen_parameter": 0.07, "slope_cm-1_per_GPa": 0.1, "kinetic_energy_and_motion": "O 62%, Al 37%"}, {"frequency_cm-1": 178, "symmetry": "Bu", "allowed_in": "infrared", "gruneisen_parameter": 1.09, "slope_cm-1_per_GPa": 1.7, "kinetic_energy_and_motion": "O 48%, Sr 32%, Al 20%"}, {"frequency_cm-1": 191, "symmetry": "Au", "allowed_in": "infrared", "gruneisen_parameter": -0.51, "slope_cm-1_per_GPa": -0.9, "kinetic_energy_and_motion": "O 83%, Al 17%"}, {"frequency_cm-1": 191, "symmetry": "Bg", "allowed_in": "Raman", "gruneisen_parameter": 0.14, "slope_cm-1_per_GPa": 0.2, "kinetic_energy_and_motion": "Al 50%, O 46%"}, {"frequency_cm-1": 195, "symmetry": "Ag", "allowed_in": "Raman", "gruneisen_parameter": 0.07, "slope_cm-1_per_GPa": 0.1, "kinetic_energy_and_motion": "O 71%, Al 29%"}, {"frequency_cm-1": 215, "symmetry": "Bu", "allowed_in": "infrared", "gruneisen_parameter": 1.37, "slope_cm-1_per_GPa": 2.6, "kinetic_energy_and_motion": "O 54%, Al 30%, Sr 16%"}, {"frequency_cm-1": 218, "symmetry": "Bg", "allowed_in": "Raman", "gruneisen_parameter": -0.55, "slope_cm-1_per_GPa": -1.1, "kinetic_energy_and_motion": "O 64%, Al 36%"}, {"frequency_cm-1": 239, "symmetry": "Ag", "allowed_in": "Raman", "gruneisen_parameter": 1.01, "slope_cm-1_per_GPa": 2.1, "kinetic_energy_and_motion": "O 47%, Al 45%"}, {"frequency_cm-1": 242, "symmetry": "Bg", "allowed_in": "Raman", "gruneisen_parameter": 0.47, "slope_cm-1_per_GPa": 1.0, "kinetic_energy_and_motion": "O 69%, Al 27%"}, {"frequency_cm-1": 252, "symmetry": "Au", "allowed_in": "infrared", "gruneisen_parameter": -0.08, "slope_cm-1_per_GPa": -0.2, "kinetic_energy_and_motion": "O 80%, Al 19%"}, {"frequency_cm-1": 262, "symmetry": "Ag", "allowed_in": "Raman", "gruneisen_parameter": 0.42, "slope_cm-1_per_GPa": 1.0, "kinetic_energy_and_motion": "O 61%, Al 35%"}, {"frequency_cm-1": 272, "symmetry": "Bu", "allowed_in": "infrared", "gruneisen_parameter": -0.24, "slope_cm-1_per_GPa": -0.6, "kinetic_energy_and_motion": "O 54%, Al 45%"}, {"frequency_cm-1": 289, "symmetry": "Ag", "allowed_in": "Raman", "gruneisen_parameter": 1.39, "slope_cm-1_per_GPa": 3.5, "kinetic_energy_and_motion": "O 78%, Al 19%"}, {"frequency_cm-1": 308, "symmetry": "Au", "allowed_in": "infrared", "gruneisen_parameter": 0.2, "slope_cm-1_per_GPa": 0.5, "kinetic_energy_and_motion": "O 76%, Al 24%"}, {"frequency_cm-1": 308, "symmetry": "Bu", "allowed_in": "infrared", "gruneisen_parameter": 0.26, "slope_cm-1_per_GPa": 0.7, "kinetic_energy_and_motion": "Al 52%, O 45%"}, {"frequency_cm-1": 310, "symmetry": "Bg", "allowed_in": "Raman", "gruneisen_parameter": -0.2, "slope_cm-1_per_GPa": -0.6, "kinetic_energy_and_motion": "O 63%, Al 36%"}, {"frequency_cm-1": 318, "symmetry": "Au", "allowed_in": "infrared", "gruneisen_parameter": 0.56, "slope_cm-1_per_GPa": 1.6, "kinetic_energy_and_motion": "O 63%, Al 36%"}, {"frequency_cm-1": 342, "symmetry": "Bg", "allowed_in": "Raman", "gruneisen_parameter": 0.17, "slope_cm-1_per_GPa": 0.5, "kinetic_energy_and_motion": "O 74%, Al 26%"}, {"frequency_cm-1": 343, "symmetry": "Au", "allowed_in": "infrared", "gruneisen_parameter": 0.48, "slope_cm-1_per_GPa": 1.4, "kinetic_energy_and_motion": "O 71%, Al 29%"}, {"frequency_cm-1": 344, "symmetry": "Ag", "allowed_in": "Raman", "gruneisen_parameter": 0.72, "slope_cm-1_per_GPa": 2.2, "kinetic_energy_and_motion": "O 78%, Al 22%"}, {"frequency_cm-1": 357, "symmetry": "Bu", "allowed_in": "infrared", "gruneisen_parameter": 0.01, "slope_cm-1_per_GPa": 0.0, "kinetic_energy_and_motion": "O 77%, Al 22%"}, {"frequency_cm-1": 384, "symmetry": "Au", "allowed_in": "infrared", "gruneisen_parameter": 0.5, "slope_cm-1_per_GPa": 1.7, "kinetic_energy_and_motion": "O 59%, Al 41%"}, {"frequency_cm-1": 387, "symmetry": "Bu", "allowed_in": "infrared", "gruneisen_parameter": 0.83, "slope_cm-1_per_GPa": 2.8, "kinetic_energy_and_motion": "O 69%, Al 30%"}, {"frequency_cm-1": 390, "symmetry": "Bg", "allowed_in": "Raman", "gruneisen_parameter": 0.73, "slope_cm-1_per_GPa": 2.5, "kinetic_energy_and_motion": "O 62%, Al 37%"}, {"frequency_cm-1": 398, "symmetry": "Ag", "allowed_in": "Raman", "gruneisen_parameter": 0.85, "slope_cm-1_per_GPa": 3.0, "kinetic_energy_and_motion": "O 73%, Al 27%"}, {"frequency_cm-1": 398, "symmetry": "Bg", "allowed_in": "Raman", "gruneisen_parameter": 0.97, "slope_cm-1_per_GPa": 3.4, "kinetic_energy_and_motion": "O 71%, Al 27%"}, {"frequency_cm-1": 414, "symmetry": "Bu", "allowed_in": "infrared", "gruneisen_parameter": 1.07, "slope_cm-1_per_GPa": 3.9, "kinetic_energy_and_motion": "Al 50%, O 49%"}, {"frequency_cm-1": 432, "symmetry": "Bg", "allowed_in": "Raman", "gruneisen_parameter": 0.46, "slope_cm-1_per_GPa": 1.8, "kinetic_energy_and_motion": "O 71%, Al 29%"}, {"frequency_cm-1": 435, "symmetry": "Ag", "allowed_in": "Raman", "gruneisen_parameter": 0.57, "slope_cm-1_per_GPa": 2.2, "kinetic_energy_and_motion": "O 63%, Al 36%"}, {"frequency_cm-1": 441, "symmetry": "Au", "allowed_in": "infrared", "gruneisen_parameter": 0.41, "slope_cm-1_per_GPa": 1.6, "kinetic_energy_and_motion": "O 51%, Al 48%"}, {"frequency_cm-1": 527, "symmetry": "Au", "allowed_in": "infrared", "gruneisen_parameter": 1.11, "slope_cm-1_per_GPa": 5.2, "kinetic_energy_and_motion": "O 60%, Al 40%"}, {"frequency_cm-1": 550, "symmetry": "Bu", "allowed_in": "infrared", "gruneisen_parameter": 0.6, "slope_cm-1_per_GPa": 2.9, "kinetic_energy_and_motion": "Al 52%, O 48%"}, {"frequency_cm-1": 561, "symmetry": "Bg", "allowed_in": "Raman", "gruneisen_parameter": 0.64, "slope_cm-1_per_GPa": 3.1, "kinetic_energy_and_motion": "Al 61%, O 39%"}, {"frequency_cm-1": 566, "symmetry": "Ag", "allowed_in": "Raman", "gruneisen_parameter": 0.94, "slope_cm-1_per_GPa": 4.7, "kinetic_energy_and_motion": "O 62%, Al 38%"}, {"frequency_cm-1": 582, "symmetry": "Au", "allowed_in": "infrared", "gruneisen_parameter": 0.74, "slope_cm-1_per_GPa": 3.8, "kinetic_energy_and_motion": "Al 83%, O 17%"}, {"frequency_cm-1": 616, "symmetry": "Bg", "allowed_in": "Raman", "gruneisen_parameter": 0.89, "slope_cm-1_per_GPa": 4.8, "kinetic_energy_and_motion": "Al 60%, O 40%"}, {"frequency_cm-1": 625, "symmetry": "Bu", "allowed_in": "infrared", "gruneisen_parameter": 0.94, "slope_cm-1_per_GPa": 5.2, "kinetic_energy_and_motion": "Al 72%, O 28%; stretches Al–O"}, {"frequency_cm-1": 640, "symmetry": "Au", "allowed_in": "infrared", "gruneisen_parameter": 0.78, "slope_cm-1_per_GPa": 4.4, "kinetic_energy_and_motion": "Al 76%, O 24%; stretches Al–O"}, {"frequency_cm-1": 651, "symmetry": "Ag", "allowed_in": "Raman", "gruneisen_parameter": 0.85, "slope_cm-1_per_GPa": 4.9, "kinetic_energy_and_motion": "Al 75%, O 25%; stretches Al–O"}, {"frequency_cm-1": 658, "symmetry": "Bg", "allowed_in": "Raman", "gruneisen_parameter": 0.85, "slope_cm-1_per_GPa": 4.9, "kinetic_energy_and_motion": "Al 69%, O 31%; stretches Al–O"}, {"frequency_cm-1": 665, "symmetry": "Ag", "allowed_in": "Raman", "gruneisen_parameter": 0.81, "slope_cm-1_per_GPa": 4.8, "kinetic_energy_and_motion": "Al 63%, O 37%; stretches Al–O"}, {"frequency_cm-1": 675, "symmetry": "Bu", "allowed_in": "infrared", "gruneisen_parameter": 1.09, "slope_cm-1_per_GPa": 6.5, "kinetic_energy_and_motion": "O 73%, Al 27%; stretches Al–O"}, {"frequency_cm-1": 680, "symmetry": "Ag", "allowed_in": "Raman", "gruneisen_parameter": 1.09, "slope_cm-1_per_GPa": 6.5, "kinetic_energy_and_motion": "O 65%, Al 35%; stretches Al–O"}, {"frequency_cm-1": 684, "symmetry": "Au", "allowed_in": "infrared", "gruneisen_parameter": 0.98, "slope_cm-1_per_GPa": 5.9, "kinetic_energy_and_motion": "O 61%, Al 39%; stretches Al–O"}, {"frequency_cm-1": 708, "symmetry": "Bg", "allowed_in": "Raman", "gruneisen_parameter": 0.79, "slope_cm-1_per_GPa": 4.9, "kinetic_energy_and_motion": "O 79%, Al 21%; stretches Al–O"}, {"frequency_cm-1": 730, "symmetry": "Au", "allowed_in": "infrared", "gruneisen_parameter": 0.82, "slope_cm-1_per_GPa": 5.3, "kinetic_energy_and_motion": "O 69%, Al 31%; stretches Al–O"}, {"frequency_cm-1": 737, "symmetry": "Au", "allowed_in": "infrared", "gruneisen_parameter": 1.27, "slope_cm-1_per_GPa": 8.2, "kinetic_energy_and_motion": "O 73%, Al 27%; stretches Al–O"}, {"frequency_cm-1": 750, "symmetry": "Bg", "allowed_in": "Raman", "gruneisen_parameter": 1.16, "slope_cm-1_per_GPa": 7.7, "kinetic_energy_and_motion": "O 75%, Al 25%; stretches Al–O"}, {"frequency_cm-1": 756, "symmetry": "Bu", "allowed_in": "infrared", "gruneisen_parameter": 1.08, "slope_cm-1_per_GPa": 7.2, "kinetic_energy_and_motion": "O 74%, Al 26%; stretches Al–O"}, {"frequency_cm-1": 787, "symmetry": "Ag", "allowed_in": "Raman", "gruneisen_parameter": 1.01, "slope_cm-1_per_GPa": 7.0, "kinetic_energy_and_motion": "O 71%, Al 29%; stretches Al–O"}, {"frequency_cm-1": 825, "symmetry": "Bu", "allowed_in": "infrared", "gruneisen_parameter": 0.77, "slope_cm-1_per_GPa": 5.6, "kinetic_energy_and_motion": "O 72%, Al 28%; stretches Al–O"}, {"frequency_cm-1": 825, "symmetry": "Ag", "allowed_in": "Raman", "gruneisen_parameter": 0.77, "slope_cm-1_per_GPa": 5.6, "kinetic_energy_and_motion": "O 72%, Al 28%; stretches Al–O"}, {"frequency_cm-1": 846, "symmetry": "Bg", "allowed_in": "Raman", "gruneisen_parameter": 0.86, "slope_cm-1_per_GPa": 6.5, "kinetic_energy_and_motion": "O 82%, Al 18%; stretches Al–O"}, {"frequency_cm-1": 863, "symmetry": "Au", "allowed_in": "infrared", "gruneisen_parameter": 0.68, "slope_cm-1_per_GPa": 5.2, "kinetic_energy_and_motion": "O 81%, Al 19%; stretches Al–O"}, {"frequency_cm-1": 869, "symmetry": "Bg", "allowed_in": "Raman", "gruneisen_parameter": 0.72, "slope_cm-1_per_GPa": 5.5, "kinetic_energy_and_motion": "O 76%, Al 24%; stretches Al–O"}, {"frequency_cm-1": 894, "symmetry": "Bu", "allowed_in": "infrared", "gruneisen_parameter": 0.93, "slope_cm-1_per_GPa": 7.3, "kinetic_energy_and_motion": "O 74%, Al 26%; stretches Al–O"}, {"frequency_cm-1": 921, "symmetry": "Au", "allowed_in": "infrared", "gruneisen_parameter": 0.81, "slope_cm-1_per_GPa": 6.6, "kinetic_energy_and_motion": "O 79%, Al 21%; stretches Al–O"}, {"frequency_cm-1": 923, "symmetry": "Bg", "allowed_in": "Raman", "gruneisen_parameter": 0.84, "slope_cm-1_per_GPa": 6.8, "kinetic_energy_and_motion": "O 77%, Al 23%; stretches Al–O"}, {"frequency_cm-1": 956, "symmetry": "Ag", "allowed_in": "Raman", "gruneisen_parameter": 0.77, "slope_cm-1_per_GPa": 6.5, "kinetic_energy_and_motion": "O 75%, Al 24%; stretches Al–O"}, {"frequency_cm-1": 962, "symmetry": "Bu", "allowed_in": "infrared", "gruneisen_parameter": 0.73, "slope_cm-1_per_GPa": 6.2, "kinetic_energy_and_motion": "O 76%, Al 24%; stretches Al–O"}], "bulk_modulus_GPa": 113, "percent_change_of_axes_for_1_percent_of_volume": {"a": 0.38, "b": 0.33, "c": 0.31}}, "ground_state": {"method": "r²SCAN", "program": "dft", "energy_above_hull_meV_per_atom": 13, "magnetic_order": "none"}, "notes_on_the_results": {"notes": ["A separate calculation of its harmonic spectrum, by frozen waves, found no imaginary mode at its own wavevectors."]}, "run_times": {"this_property": ["r²SCAN relaxation in a fixed cell, 7 runs (24 atoms, 135 k-points): from 14 s (1 step) to 23 s (5 steps) on 16 vCPUs (AMD EPYC), summing to 2.3 min.", "r²SCAN DFPT Γ-point phonons with their ground state, 3 runs (24 atoms, 32 k-points): 31 to 33 s each on 16 vCPUs (AMD EPYC), summing to 95 s.", "Together these used 62 vCPU-minutes."]}}